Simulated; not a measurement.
{"formula": "Ti6Ge2Sb", "space_group": "P-62m", "property": "Mössbauer parameters", "of": {"nucleus": "121Sb"}, "method": {"name": "r²SCAN", "program": "dft", "known_error": "In our tests its isomer shifts missed 16 measured ones by 0.5 mm/s on average, and its quadrupole couplings missed 83 measured ones of various elements, three of them Sb's, by 10% in the median."}, "notes": ["The parameters are for atoms at rest. Velocities are for the γ ray of 37.13 keV. The coupling is eQVzz, for the ground level's tabulated quadrupole moment Q of −543 mb (Stone, IAEA, INDC(NDS)-0833, 2021).", "The isomer shift is against InSb, from the density at the nucleus by a straight line that is fitted to the measured shifts of 16 sites. In our tests that line put InSb itself at +0.47 mm/s, and not at zero. How well it ranks similar crystals hasn't been tested.", "Spin–orbit coupling is left out, which can move the gradients at and beside Sb. In our tests it moved some heavy elements' by next to nothing, and Bi's in Bi₂Se₃ by over half."], "structure": {"cell": {"a": 7.029, "c": 3.618}, "sites": [["Ti", "3f", 0.2744, 0, 0], ["Ti", "3g", 0.5895, 0, 0.5], ["Ge", "2c", "1/3", "2/3", 0], ["Sb", "1b", 0, 0, 0.5]], "relaxed_in": "r²SCAN", "starting_structure": "a guess, made by putting other elements into a known structure and scaling its cell"}, "values": {"sites": {"Sb": {"isomer_shift_mm_per_s": 2.15, "quadrupole_coupling_mm_per_s": 2.85, "Vzz_1e21_V_per_m2": -6.51, "asymmetry": 0, "Vzz_axis": "along c"}}}, "ground_state": {"method": "r²SCAN", "program": "dft", "energy_above_hull_meV_per_atom": 81, "magnetic_order": "none"}, "notes_on_the_results": {"notes": ["By Löwdin's projections, Sb's valence shell holds 1.47 s and 3.87 p electrons, of which the p orbital along the axis of Vzz holds 1.27 electrons, and the two across it 1.30 each on average. These counts move charge from anions to cations, so they compare only between sites with like neighbours, and to about 0.03 electron. In our tests an imbalance of under 0.2 electron followed the gradient poorly. In a few test crystals an s electron was worth about −19 mm/s of shift, and a p electron +1."]}, "run_times": {"this_property": ["r²SCAN single point with electric field gradients (9 atoms, 3,312 k-points): 24 s on 16 vCPUs (AMD EPYC).", "r²SCAN single point with electric field gradients (9 atoms, 1,458 k-points): 40 s on 4 vCPUs (AMD EPYC).", "r²SCAN single point (9 atoms, 686 k-points): 29 s on 4 vCPUs (AMD EPYC).", "Together these used 11 vCPU-minutes."]}}